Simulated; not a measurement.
{"material": "amorphous Ge₃₁Te₅₀S₁₉", "family": "selector and phase-change alloys", "design": {"base": "Te", "second": "Ge", "second_percent": 31, "third": "S", "third_percent": 19, "fourth": null, "fourth_percent": 0}, "nominal_atomic_percent": {"Ge": 31.0, "S": 19.0, "Te": 50.0}, "method": "One cell of this glass, which learned potentials quenched from the melt and DFT then relaxed. One cell's values scatter about the glass's. The melts were cooled under a load, which was chosen to bring six trial glasses near their measured densities. So fast a quench leaves more disorder than a real glass has, and the composition may really crystallise or unmix. VASP then calculated the cells in r²SCAN+rVV10 at one k-point, without spin. A cell counts as relaxed if no force is over 0.15 eV/Å. A learned potential proposes how the ions follow a strain or a field, and directions in which it slides are pinned. That can leave one cell's modulus a fifth too high. The moduli are Voigt's averages, an upper bound. Neighbours are counted within 0.4 Å of the sum of their covalent radii but not across four-membered rings, and their means are over the atoms. The mean bond length averages each kind of bond's median. The formation energy is from the elements' crystals and molecules, whose runs had their own cutoff and k-meshes, with no correction. The electrons' responses are plain r²SCAN's. The spectrum is of independent electrons on a finer mesh, with the empty bands raised by HSE06's shift. Tauc's line is fitted where α is 100,000 to 400,000 per cm. The index is at 1550 nm, from that spectrum alone. The index leaves out the defects' absorption, below the Tauc gap or under 0.25 eV in r²SCAN. A nearly gapless cell's index can be a fifth from the others'.", "check_against_measurements": {"summary": "Against measurements on chalcogenide films and glasses, this method's mean error, and its root-mean-square error in a change, were: density 3% low and 4% (32 cases, and 1 with no value); Young's modulus 14% low and 20% (32 cases); index 7% high and 11% (18 cases); dielectric constant κ 4% high and 24% (8 cases, and 2 with no value); Tauc gap 22% low and 29% (27 cases). Over amorphous materials of all sorts, they were 1% high and 2% for 50 bond lengths, and 1% high and 13% for 53 coordination numbers. Between like materials the Tauc gap did no better than predicting no change. There were too few cases to judge dielectric constant κ. No formation energy or thermal conductivity was compared.", "properties": {"density": {"bar": "met", "least_change_taken_as_resolved": "10%"}, "Young's modulus": {"bar": "missed, with an error in a change of 20%, against a bar of 13% and 44% for predicting no change", "least_change_taken_as_resolved": "22%"}, "refractive index": {"bar": "missed, with an error in a change of 11%, against a bar of 3.5% and 22% for predicting no change", "least_change_taken_as_resolved": "13%"}, "mean bond length": {"bar": "missed, with an error in a change of 2.7% among films, against a bar of 2% and 22% for predicting no change", "least_change_taken_as_resolved": "4%"}, "mean coordination number": {"bar": "missed, with an error in a change of 13% (15% among films), against a bar of 10% and 69% for predicting no change", "least_change_taken_as_resolved": "17%"}}, "failed": {"Tauc gap, between like materials": "an error in a change of 29%, against a bar of 9% and 24% for predicting no change"}}, "atoms_in_the_cell": {"Ge": 31, "S": 19, "Te": 50}, "density_g_per_cm3": 4.824, "youngs_modulus_gpa": 21.876, "mean_coordination": 2.66, "mean_bond_length_angstrom": 2.548, "formation_energy_ev_per_atom": -0.029, "refractive_index": 3.786, "tauc_gap_ev": 0.666, "bulk_modulus_gpa": 16.816, "shear_modulus_gpa": 8.524, "hse06_gap_between_levels_at_gamma_ev": 0.302, "failures": ["It gave no response to a field. Its gap in r²SCAN is under 0.25 eV, which is too narrow for a finite field."], "structure_from_the_learned_potential": {"cubic_cell_side_angstrom": 14.617, "positions_angstrom": {"Ge": [[2.164, 0.547, 5.392], [10.804, 2.161, 9.592], [0.407, 12.587, 10.934], [13.238, 9.61, 1.564], [1.669, 0.948, 1.885], [2.62, 14.437, 8.69], [9.838, 14.349, 2.693], [4.436, 13.029, 7.677], [8.444, 6.942, 10.293], [13.084, 5.728, 7.256], [11.619, 8.261, 12.241], [5.052, 10.19, 9.347], [11.007, 8.572, 1.314], [8.054, 9.148, 6.456], [4.451, 13.374, 1.137], [13.236, 5.654, 10.639], [11.091, 4.611, 9.852], [5.962, 13.373, 10.732], [3.139, 6.379, 5.956], [5.002, 7.283, 12.0], [14.178, 10.462, 13.54], [7.647, 3.918, 2.213], [5.208, 2.892, 4.671], [7.98, 3.206, 10.943], [0.296, 3.228, 14.452], [3.941, 1.493, 13.803], [11.99, 14.387, 7.092], [0.594, 7.939, 4.553], [4.341, 8.442, 3.195], [9.696, 11.745, 6.236], [11.607, 10.598, 8.749]], "S": [[6.481, 13.409, 8.539], [9.525, 1.407, 11.214], [9.607, 5.013, 11.483], [0.978, 14.591, 7.202], [4.216, 10.835, 7.362], [10.244, 8.93, 13.849], [12.857, 6.454, 12.717], [3.939, 0.824, 2.035], [10.459, 8.197, 10.368], [1.306, 11.612, 12.776], [1.786, 8.258, 6.395], [12.988, 11.572, 0.456], [7.67, 11.273, 5.499], [13.099, 9.877, 11.689], [10.516, 9.703, 6.737], [4.47, 11.702, 10.927], [4.415, 13.861, 13.597], [0.195, 8.745, 0.188], [1.715, 14.425, 10.744]], "Te": [[5.073, 1.28, 11.078], [6.711, 3.61, 13.396], [13.592, 11.753, 7.195], [5.223, 4.832, 11.078], [0.969, 11.06, 8.937], [3.755, 2.16, 8.672], [10.479, 5.715, 7.583], [11.375, 12.977, 4.7], [5.183, 4.614, 2.605], [13.909, 10.128, 3.997], [14.083, 3.364, 7.838], [9.978, 12.834, 8.57], [8.741, 5.181, 0.217], [14.033, 7.457, 8.926], [11.31, 2.043, 2.879], [4.746, 6.054, 8.356], [7.355, 8.122, 12.484], [9.064, 3.978, 4.403], [7.565, 9.687, 9.09], [1.746, 4.965, 13.223], [12.55, 13.313, 11.293], [4.522, 14.042, 5.329], [2.61, 3.158, 5.557], [9.131, 6.986, 4.036], [8.031, 12.938, 12.243], [7.731, 0.564, 4.099], [12.372, 3.233, 13.846], [0.902, 3.373, 2.362], [5.964, 8.258, 1.122], [0.65, 13.981, 3.619], [13.599, 5.89, 4.734], [3.381, 8.343, 10.197], [0.697, 4.058, 10.83], [6.89, 11.1, 14.014], [7.519, 1.404, 1.439], [2.242, 6.868, 2.806], [12.21, 0.811, 0.474], [10.932, 6.049, 2.08], [6.833, 12.524, 1.773], [2.726, 11.448, 1.337], [5.49, 7.644, 5.37], [7.116, 1.954, 7.751], [9.898, 1.865, 7.081], [6.53, 4.493, 6.621], [1.174, 0.755, 13.911], [3.705, 7.669, 14.206], [3.509, 10.79, 3.862], [12.926, 2.188, 5.412], [9.324, 9.754, 2.81], [13.126, 1.04, 9.77]]}}, "structure_relaxed_by_dft": {"cubic_cell_side_angstrom": 14.706, "positions_angstrom": {"Ge": [[2.167, 0.639, 5.495], [10.808, 2.175, 9.629], [0.457, 12.601, 10.936], [13.339, 9.651, 1.572], [1.597, 0.957, 1.994], [2.646, 14.543, 8.814], [9.763, 14.256, 2.668], [4.45, 13.166, 7.775], [8.583, 7.018, 10.37], [13.133, 5.753, 7.284], [11.76, 8.303, 12.317], [5.226, 10.423, 9.493], [11.11, 8.622, 1.341], [8.154, 9.096, 6.807], [4.413, 13.366, 1.113], [13.317, 5.642, 10.723], [11.17, 4.623, 9.891], [6.069, 13.623, 10.795], [3.259, 6.459, 6.105], [5.115, 7.373, 12.07], [14.302, 10.497, 13.607], [7.619, 3.787, 2.101], [5.241, 2.92, 4.666], [7.944, 3.297, 10.912], [0.256, 3.309, 14.595], [3.898, 1.543, 14.234], [11.922, 14.444, 7.243], [0.661, 7.996, 4.607], [4.296, 8.522, 3.141], [9.775, 11.675, 6.275], [11.795, 10.599, 8.741]], "S": [[6.515, 13.662, 8.569], [9.483, 1.462, 11.234], [9.632, 5.081, 11.49], [0.996, 0.118, 7.341], [4.373, 10.955, 7.477], [10.393, 8.968, 13.926], [12.993, 6.482, 12.795], [3.888, 0.755, 2.069], [10.608, 8.251, 10.441], [1.322, 11.671, 12.819], [1.82, 8.353, 6.459], [13.096, 11.609, 0.433], [7.748, 11.135, 5.621], [13.269, 9.89, 11.73], [10.643, 9.646, 6.767], [4.56, 11.967, 11.006], [4.402, 14.037, 13.709], [0.209, 8.781, 0.19], [1.72, 14.47, 10.858]], "Te": [[5.095, 1.342, 11.239], [6.716, 3.645, 13.395], [13.653, 12.007, 7.155], [5.256, 4.986, 10.989], [1.013, 11.193, 8.844], [3.832, 2.171, 8.855], [10.523, 5.737, 7.612], [11.37, 13.11, 4.809], [5.158, 4.54, 2.531], [14.119, 10.213, 3.973], [14.169, 3.36, 7.826], [10.007, 12.726, 8.685], [8.773, 5.022, 0.117], [14.205, 7.392, 8.982], [11.354, 1.75, 2.795], [5.058, 6.314, 8.346], [7.496, 8.066, 12.65], [9.07, 3.94, 4.266], [7.79, 10.07, 9.401], [1.84, 4.847, 13.191], [12.608, 13.215, 11.185], [4.484, 14.144, 5.394], [2.629, 3.237, 5.504], [9.136, 6.888, 3.962], [8.113, 13.206, 12.375], [7.672, 0.481, 4.033], [12.403, 3.374, 13.952], [0.933, 3.431, 2.436], [5.908, 8.354, 1.072], [0.577, 14.134, 3.783], [13.541, 6.108, 4.773], [3.563, 8.572, 10.272], [0.587, 3.899, 10.918], [6.968, 11.242, 13.975], [7.485, 1.244, 1.361], [2.214, 6.913, 2.804], [12.098, 0.86, 0.255], [11.004, 6.07, 2.076], [6.799, 12.503, 1.735], [2.578, 11.577, 1.435], [5.536, 7.752, 5.279], [7.068, 1.984, 7.713], [9.842, 1.841, 7.134], [6.673, 4.597, 6.589], [1.081, 0.796, 14.138], [3.7, 7.685, 14.222], [3.615, 10.899, 3.868], [12.975, 1.934, 5.702], [9.434, 9.803, 2.82], [13.128, 0.921, 9.812]]}}, "run_times": ["melt and quench on a learned NEP in LAMMPS, and an anneal on PET-MAD-S 1.6, 6 runs (100 atoms): 714 to 814 s each on 4 vCPUs (Intel Xeon).", "r²SCAN+rVV10 relaxation in VASP, 6 runs (100 atoms): 909 to 1,408 s each on 16 vCPUs (AMD EPYC, Intel Xeon).", "r²SCAN response to a field in VASP, with no result: 191 s on 16 vCPUs (AMD EPYC).", "r²SCAN+rVV10 elastic constants in VASP, 6 runs (100 atoms): 801 to 1,796 s each on 16 vCPUs (AMD EPYC, Intel Xeon).", "HSE06 levels in VASP, 4 runs (100 atoms): 251 to 307 s each on 16 vCPUs (AMD EPYC).", "r²SCAN optical spectrum in VASP, 4 runs (100 atoms): 714 to 1,005 s each on 16 vCPUs (AMD EPYC, Intel Xeon).", "r²SCAN response to a field in VASP, 3 runs (100 atoms): 1,523 to 4,382 s each on 16 vCPUs (AMD EPYC, Intel Xeon).", "r²SCAN+rVV10 force constants in VASP, 3 runs (100 atoms): 652 to 873 s each on 16 vCPUs (AMD EPYC, Intel Xeon)."]}